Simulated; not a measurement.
{"formula": "LaAs2", "space_group": "Cc", "property": "spontaneous polarisation and its reversal", "method": {"name": "r²SCAN, by the Berry phase along a path from a relaxed non-polar structure, at 0 K", "program": "The DFT code, with our own scripts for that structure, the path, the branch and the barrier", "known_error": "No measurement tests this route's polarisation, but those of 22 ferroelectric phases were typically 28% from the measured ones in our tests."}, "notes": ["The polarisation by this route is the change from the reference, a non-polar structure halfway to the reversed crystal, on the one branch that the Berry phase follows over 10 points of a path from there to the crystal, which are interpolated and not relaxed. It is the charge that this route carries, and one that moves other atoms, or turns whole molecules, can give another size or the opposite sign.", "The components add as vectors along the cell's oblique axes, and so aren't projections.", "The reference was relaxed with its symmetry held, and is given with its own axes, origin and order of sites.", "The reference is the top of the path. Another route could be easier.", "The search went on to far references, which take a large shear, or a shift of over 1.2 Å for some atom or 0.56 Å as a root mean square.", "Of six far references that were found, DFT was given only the two that a learned potential, PET-OMat, chose after relaxing each itself. No value here is the potential's.", "References were sought only in the crystal's primitive cell. An antipolar order that needs a larger cell wasn't tried, and could lie far lower, even below the crystal."], "caution": "Some of these results are doubtful; see the notes after them.", "values": {"spontaneous_polarisation_μC_per_cm2": null, "switching_barrier_upper_bound_meV_per_atom": 71.6, "polar_well_depth_upper_bound_meV_per_atom": 71.6, "ideal_switching_field_upper_bound_MV_per_cm": null, "polarisation_by_this_route_μC_per_cm2": 21.7, "its_components_along_the_axes_μC_per_cm2": {"a": 4.2, "c": 24.5}, "quanta_between_branches_μC_per_cm2": {"a": 33.9, "c": 23.9}, "shifts_along_the_polarisation_Å": {"La1": -0.13, "La2": -0.18, "La3": -0.03, "La4": 0.02, "As1": -0.11, "As2": -0.18, "As3": 0.16, "As4": -0.03, "As5": 0.31, "As6": -0.2, "As7": -0.12, "As8": 0.16}, "reference_band_gap_eV": 0.36, "reference_energy_above_the_crystal_meV_per_atom": 71.6, "reference_structure": {"space_group": "I4_1/a", "origin_choice": 2, "cell": {"a": 9.027, "c": 14.616}, "sites": [["La", "16f", 0.1022, 0.0538, 0.7921], ["As", "4a", 0, 0.25, 0.125], ["As", "4b", 0, 0.25, 0.625], ["As", "8c", 0, 0, 0], ["As", "16f", 0.0986, 0.0467, 0.3702]]}}, "structure": {"cell": {"a": 12.981, "b": 14.556, "c": 9.155, "beta": 134.81}, "sites": [["La", "4a", 0, 0.0405, 0], ["La", "4a", 0.1048, 0.4584, 0.304], ["La", "4a", 0.1833, 0.2218, 0.6023], ["La", "4a", 0.3898, 0.1973, 0.2067], ["As", "4a", 0.0803, 0.1286, 0.7864], ["As", "4a", 0.2029, 0.3772, 0.0967], ["As", "4a", 0.2926, 0.1274, 0.4276], ["As", "4a", 0.3136, 0.0256, 0.6752], ["As", "4a", 0.3201, 0.3735, 0.9687], ["As", "4a", 0.3947, 0.3725, 0.6937], ["As", "4a", 0.479, 0.1188, 0.9879], ["As", "4a", 0.4858, 0.2477, 0.6289]], "relaxed_in": "r²SCAN", "starting_structure": "a measured one from the Crystallography Open Database"}, "ground_state": {"method": "r²SCAN", "program": "dft", "energy_above_hull_meV_per_atom": 0, "magnetic_order": "none"}, "notes_on_the_results": {"notes": ["The polarisation is given as this route's and not as the crystal's, since the route breaks covalent bonds of As, and so doesn't show that a field could reverse the crystal.", "The shifts of the crystal's sites run from the reference to the crystal, and are measured from the mean of the As atoms. The largest shift in any direction is 0.55 Å, of As.", "No switching field is given, since the polarisation, as interpolated over 8 even steps, grows only slowly along part of the path, or falls there.", "The path has a gap at every point that was calculated.", "A far one, in space group C2/c, lies 163 meV per atom above the crystal. It gives no polarisation, since on the way to it the gap closes, or falls under 0.15 eV, in r²SCAN (whose gaps are usually too narrow).", "The remaining notes are on the crystal's structure and ground state.", "At its size, the gap in r²SCAN is typically 20 to 40% too narrow, by our tests, and can be under half the real one."]}, "run_times": {"this_property": ["r²SCAN relaxation, 6 runs (24 atoms): from 27 s (36 k-points, 6 steps) to 1.9 min (36 k-points, 19 steps) on 16 vCPUs (AMD EPYC), summing to 4.8 min.", "r²SCAN single point with band energies, 7 runs (24 atoms): from 28 s (36 k-points, bands at 30 k-points) to 65 s (36 k-points, bands at 92 k-points) on 16 vCPUs (AMD EPYC), summing to 5.1 min.", "r²SCAN single point with Berry-phase polarisation, 17 runs (24 atoms, 3×3×3 k-mesh): 30 to 61 s each on 4 vCPUs, summing to 14 min.", "The learned potential PET-OMat, screening of polarisation-switching paths (24 atoms, 6 paths): 31 s on 4 vCPUs (Intel Xeon).", "r²SCAN single point, 2 runs (24 atoms, 75 k-points): 20 to 29 s each on 16 vCPUs (AMD EPYC).", "r²SCAN single point with Berry-phase polarisation, stopped by an error, 3 runs (24 atoms, 3×3×3 k-mesh): 36 s to 1.8 min each on 16 vCPUs (AMD EPYC), summing to 3.0 min.", "Together these used 4.6 vCPU-hours."]}}